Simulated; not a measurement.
{"film": "amorphous InGaZnO₄ of low density (4.75 g/cm³)", "defect": "one H in an oxygen vacancy", "method": "Plane-wave PAW DFT in VASP 6.6.1, with the potentials In_d, Ga_d_GW, Zn, O and H, at 450 eV, in a periodic amorphous cell of about 72 metal atoms, made self-consistent at the one k-point (¼, ¼, ¼). Each run begins with a rough one in PBEsol, which in a charged cell gives a BRMIX warning, as it starts from neutral atoms. Every run is a single point at a structure that r²SCAN relaxed in our DFT code, in a cell that a learned potential had quenched. A defect's structure is a minimum from a search about one site. It needn't be the lowest there, nor its charge the stable one. The cell has one defect for about 100 O, and a uniform background cancels any charge. Its O are matched to the perfect film's by the least movement, which also names any vacant site, and a distance from the defect is from the nearest of that site and its H. r²SCAN and LAK are meta-GGAs, and HSE06 is a screened hybrid. A shift is a core electron's binding energy, as XPS sees it, less its element's mean in the perfect cell. An initial-state shift has no hole, and is that of the depth of r²SCAN's 1s level, for the metals too. A shift with the hole comes from the cost in total energy of taking an electron from one atom's O 1s, In 3d, Ga 2p or Zn 2p shell and out of the cell, while the valence electrons relax, without spin, and the atoms and the other core electrons are held. That cost less the 1s level's depth is set against its mean over eight O, or two atoms of that metal, drawn at random from the perfect cell, and the difference is added to the initial-state shift. A defect's cell is aligned with the perfect one on the levels of the half of the atoms that lie furthest from the defect. The atoms described are any hydroxyl's O, the nearest metal to any H on metal and, where electrons are trapped, the nearby metal or pair of metals whose spheres gain most s electrons in r²SCAN. Beside an H, those must also match the metals that hold the electrons in our DFT code. If that leaves no O or no metal, the most changed one is added, which is that within 4 Å whose 1s level the defect moves most, up or down. In, Ga and Zn count as bonded to O within 2.65, 2.35 and 2.5 Å, and to H within 2.45, 2.2 and 2.25, and H to O within 1.3.", "film's_making": "The film is modelled by 8 cubic, periodic and stoichiometric cells of 168 atoms, with no surface and no hydrogen of their own. A learned potential cooled each from a melt, at 10 K/ps from 1,900 to 700 K, in a swollen box that it then released, which left it less dense, with wider voids. r²SCAN relaxed the cells to zero pressure, though a cube keeps a shear stress of about 1 GPa, and aged them: it put a vacancy (neutral, and +2) or a proton at each O, or a hydride beside each metal atom, relaxed, undid that and relaxed again, and kept any form that was over 0.04 eV lower with no O–O or metal–metal bond. A wider search can still find lower ones. A sputtered or ALD film isn't made so, and its structure may differ.", "known_errors": "An initial-state shift can have the wrong sign beside a defect: in our first 450 or so defects, r²SCAN's hole added 0.4 to 1.0 eV at a hydroxyl, and took 0.3 to 1.0 eV from a metal with trapped electrons, 0.2 ± 0.1 from a hydride's metal and 0.1 ± 0.2 from an O beside a vacancy. Beside a charged defect that was alone, with no free carriers, the shifts would be roughly 0.2 eV higher for each positive charge and lower for each negative one, which can be 100% of them, and that isn't added. The few drawn atoms leave the zero of the shifts with a hole unsure by about 0.04 eV, or 8% of a shift of 0.5 eV. In five defects' cells, a cutoff of 600 eV or four k-points moved r²SCAN's shifts by at most 0.01 eV, or 2% of their mean size. Between gases, such shifts were within about 5% of those of PySCF with all electrons, though each metal had only two or three gases. No larger cell was tried, and no second code has repeated a film.", "lab_check": "Against hydroxyls' measured O 1s shifts in eight crystalline hydroxides and oxyhydroxides, r²SCAN's were 14% (0.16 eV) off on average, mostly too small, which passes our bar of 25%. LAK's and HSE06's were 12% off. In amorphous InGaZnO₄, ZnGa₂O₄ and ZnAl₂O₄, seven separations of O 1s from a metal's line, less the same in that metal's own oxide, were 92% (0.23 eV) off in r²SCAN, which misses that bar, though the sources themselves scatter by 0.1 to 0.3 eV. The shifts of metal–metal bonds in GaSe and InSe had the right sign and were 33% too small, but are too few for a test. No shift at a vacancy or a hydride was checked.", "series": "XPS shifts: single H atoms in oxygen vacancies in amorphous InGaZnO₄ of low density (4.75 g/cm³)", "cell": {"name": "cell 7, site 148", "atoms_with_no_defect": "In24 Ga24 Zn24 O96", "side_Å": 13.74, "film's_density_g/cm³": 4.75}, "charge": "−1", "hydrogen_is": "H on metal", "metals_about_the_vacant_site_in_the_perfect_film": "InGaZn", "atoms_within_4_Å_of_the_defect_or_described_below,_by_their_numbers_in_this_cell,_xyz_in_Å": "the vacant site: 0.84 -0.28 -0.71; H 167: 0.00 0.00 0.00; Ga 44: -1.08 -0.85 -0.67; In 17: 2.20 0.24 -2.02; Zn 52: 2.41 -0.64 0.46; O 123: -2.74 -0.29 -0.11; O 78: 1.34 -2.10 1.39; O 162: -0.88 -2.71 -0.23; O 86: -0.08 -0.15 2.99; O 125: -1.58 -0.62 -2.47; Ga 24: 0.93 -3.21 -0.08; Zn 48: -0.46 -1.91 2.35; O 91: 1.91 -3.09 -1.60; O 102: 2.63 0.73 1.82; O 164: 3.47 1.73 -1.20; O 136: 0.75 -1.10 -4.00; O 151: 4.06 -1.57 0.15; O 153: 1.91 1.32 -3.82; O 117: 3.68 -1.14 -2.93; Ga 31: 1.68 0.31 3.31; In 23: 2.17 -2.53 -3.63", "about_this_form": ["A wider search in r²SCAN has since found a lower form at this site and charge.", "In r²SCAN this form's highest filled level lies over the conduction edge or within 0.3 eV of it, so in a larger cell the band may take its electrons.", "Its H is bonded as at charge +1, and metals nearby trap the two further electrons. Except in Ga-rich films with no In, such forms nearly always lie over their site's form at +1 in HSE06, even with the Fermi level at the conduction edge."], "atoms": [{"line": "O 1s of atom 164", "is": "the most changed O within 4 Å", "neighbours_(and_how_many_O_each_metal_has)": "Ga at 1.82 Å (4 O), In at 2.09 Å (4 O), In at 2.13 Å (3 O)", "from_the_defect_Å": 3.35, "in_the_perfect_film": "Ga at 1.86 Å (4 O), In at 2.11 Å (5 O), In at 2.14 Å (4 O)", "moved_from_there_Å": 0.32, "initial-state_shift_in_r²SCAN_eV": -0.47, "of_which_the_change_from_the_perfect_film_eV": -0.56, "shift_with_the_hole_eV": {"r²SCAN": -0.61, "LAK": -0.64, "HSE06": -0.67}}, {"line": "Ga 2p of atom 44", "is": "the nearest metal to an H on metal", "neighbours": "O at 1.84, 1.88 and 1.92 Å; H at 1.53 Å; nearest metal In at 2.99 Å", "from_the_defect_Å": 1.53, "in_the_perfect_film": "O at 1.83, 1.84, 1.87 and 1.90 Å; nearest metal In at 3.02 Å", "moved_from_there_Å": 0.27, "initial-state_shift_in_r²SCAN_eV": -0.1, "of_which_the_change_from_the_perfect_film_eV": -0.2, "shift_with_the_hole_eV": {"r²SCAN": -0.28, "LAK": -0.27, "HSE06": -0.38}}, {"line": "In 3d of atom 17", "is": "a metal with a share of the trapped electrons", "neighbours": "O at 2.13, 2.13 and 2.22 Å; nearest metal Zn at 2.64 Å", "from_the_defect_Å": 1.95, "in_the_perfect_film": "O at 2.05, 2.06, 2.10, 2.11 and 2.39 Å; nearest metal Zn at 3.03 Å", "moved_from_there_Å": 0.28, "s_electrons_gained_in_r²SCAN": 0.25, "initial-state_shift_in_r²SCAN_eV": -0.38, "of_which_the_change_from_the_perfect_film_eV": -0.48, "shift_with_the_hole_eV": {"r²SCAN": -1.16, "LAK": -1.12, "HSE06": -1.31}}, {"line": "Zn 2p of atom 52", "is": "a metal with a share of the trapped electrons", "neighbours": "O at 1.93, 1.94 and 2.03 Å; nearest metal In at 2.64 Å", "from_the_defect_Å": 1.99, "in_the_perfect_film": "O at 1.91, 1.92, 2.00 and 2.01 Å; nearest metal Ga at 2.98 Å", "moved_from_there_Å": 0.2, "s_electrons_gained_in_r²SCAN": 0.05, "initial-state_shift_in_r²SCAN_eV": -0.08, "of_which_the_change_from_the_perfect_film_eV": 0.44, "shift_with_the_hole_eV": {"r²SCAN": -0.87, "LAK": -0.91, "HSE06": -0.98}}], "other_atoms_within_4_Å": {"columns": "the atom (and its neighbours), its distance from the defect in Å, its initial-state shift in r²SCAN, and the change in that from the perfect film, in eV", "rows": ["O 123 (In2Ga) 2.76 -0.42 -0.26", "O 78 (Ga2Zn2) 2.82 0.06 -0.01", "O 162 (Ga2Zn) 2.86 0.43 -0.03", "O 86 (Ga2Zn) 2.99 0.17 -0.07", "O 125 (InGa2) 2.99 0.03 -0.07", "Ga 24 (4 O) 3.00 0.16 0.00", "Zn 48 (4 O) 3.06 0.06 0.00", "O 91 (In2Ga) 3.14 -0.22 -0.11", "O 102 (GaZn2) 3.26 -0.15 0.03", "O 136 (InGa2, was In2Ga2) 3.39 0.01 -0.34", "O 151 (InZn2) 3.57 -0.79 -0.16", "O 153 (In2Ga) 3.66 -0.16 -0.37", "O 117 (In3Zn) 3.71 -0.39 -0.38", "Ga 31 (4 O) 3.72 -0.14 0.01", "In 23 (5 O) 3.92 -0.03 -0.23"]}, "initial-state_shifts_in_r²SCAN_of_the_cell's_95_O": {"mean_change_from_the_perfect_film_of_the_12_within_4_Å_eV": -0.19, "greatest_eV": {"here": 0.79, "at_the_same_sites_in_the_perfect_film": 0.76}, "number_over_+0.8_eV": {"here": 0, "at_the_same_sites_in_the_perfect_film": 0}}, "rough_addition_to_the_shifts_beside_the_defect_if_it_were_alone,_with_no_background_or_free_carriers,_as_a_point_charge_in_the_film's_calculated_static_permittivity_eV": -0.3, "mean_seconds_for_one_hole_on_16_vCPUs,_with_the_last_two_starting_from_r²SCAN's_orbitals": {"the start in PBEsol": 288, "r²SCAN": 483, "LAK": 578, "HSE06": 2892}, "run_times": ["r²SCAN ground state, with core levels and field gradients, in VASP, 2 runs (168 atoms): 931 to 1,200 s each on 16 vCPUs (AMD EPYC, Intel Xeon).", "single points with a core hole in r²SCAN, then LAK, then HSE06, in VASP, 4 runs (168 atoms): 2,658 to 5,049 s each on 16 vCPUs (AMD EPYC).", "LAK ground state, with core levels and field gradients, in VASP (168 atoms): 1,408 s on 16 vCPUs (AMD EPYC).", "HSE06 ground state, with core levels and field gradients, in VASP (168 atoms): 3,082 s on 16 vCPUs (Intel Xeon)."]}